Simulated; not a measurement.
{"what": "Modifying a surface, as before an etch: NH₂ replaced by F, on a rearranged form of α-cristobalite SiO₂(101) with NH₂", "coverage": "8 exchanges in the cell, which is 4.9 per nm², or 2 for each (1×1) cell of the unreconstructed face", "series": "The coverage changes, through 1, 2, 4, 6 and 8 in the cell.", "method": "Plane-wave PAW DFT in our DFT code, with a smooth cutoff centred on 570 eV, a Γ-centred 2×2 mesh, a dipole correction, and Gaussian smearing of 0.02 eV, extrapolated to zero. Slabs and gases were relaxed in r²SCAN+rVV10. RPBE, rev-vdW-DF2 and HSE06 are single points on the r²SCAN+rVV10 structures and lattice, and of those only rev-vdW-DF2 has dispersion. The cell keeps the untreated lattice, so a modified layer can be strained. Energies have no zero-point, thermal or spin–orbit terms, and none is a barrier. Each slab's energy had a search for lower electronic states, spin-polarised ones included (a lighter one in HSE06). Each gas is the lowest of a few shapes, in each functional's own lowest spin, which needn't be the measured ground state.", "starting_surface": "H₂₄N₈O₅₆Si₃₂, over 163.2 Å². The slab was cut from the bulk crystal, with two sheets of tetrahedra. Its lowest layers are held at the bulk's places, and their cut bonds are capped with H. Its top was annealed with the learned potential PET-MAD-S 1.6, and r²SCAN+rVV10 then chose among several forms. Its top sheet keeps the crystal's tilts. In r²SCAN+rVV10 another pattern of tilts is lower, by 9 meV for each NH₂. All that, and any count in its name, describes the surface as it was first made. A further search with nothing added, on learned potentials and then in DFT, found a rearranged form, which is the start here. Its energy against the first, in eV a cell, is -0.12 in r²SCAN+rVV10, +0.04 in RPBE and -0.10 in rev-vdW-DF2. Back bonds broken: none. New ones: none. A real surface needn't have this form.", "search": "Basin hopping with short anneals, on the learned potentials PET-MAD-XS and PET-MAD-S (1.6), which have no spin, tried 14,089 structures, with the added atoms on the surface, in its bonds and beneath it. From the lowest, 200 more were tried on another learned potential. The lowest from a search that began on the surface as it was first made was a start and a candidate too. The lowest structures from other starting surfaces and with other added elements were also tried here, first on a learned potential. The surface's own atoms could move, but none was added or lost beyond the exchange, which fixes only the net composition. A structure didn't count if a molecule had come off (but for a hydride that hydrogen bonds hold), if two like added atoms had bonded, if one lay among the held atoms, or if it stood over 6 Å above the starting top. DFT calculated 22 of them and relaxed 15, with PET-MAD-S choosing the optimiser's steps. The lowest in this cell needn't be the real surface's form, nor one that it can reach.", "known_errors": "This surface's values haven't been checked against measurements. On elemental metals, r²SCAN+rVV10 overbound 14 measured adatoms by a mean 12% of their bonds (0.41 eV), and RPBE erred by 5%. Against nine measured enthalpies of reactions among main-group gases, the bare electronic energies were off by a mean 2% (0.16 eV) in r²SCAN+rVV10, 8% in RPBE, 5% in rev-vdW-DF2 and 2% in HSE06. Against four of tungsten's fluorides, which also lack spin–orbit coupling, r²SCAN+rVV10 overbound by a mean 7% (0.9 eV). Removal energies haven't been checked against measurements, and aren't etch rates. They can jump by several eV between coverages, with how well the hole heals. Of about 1,600 whose remaining atoms another calculation also reached, a fifth were over 10% lower with the rest in its lowest known form. RPBE's removal energies can be far below the others'. In one test each on Si, TiN and HfO₂, relaxing the slabs in RPBE at its own volume raised them by 1, 5 and 19% (up to 0.65 eV), which closed under a fifth of that difference. A second search, twice as hard and from another seed, ended over 0.05 eV a cell above or below the first in 3 of 78 plain overlayers, and in 33 of 76 rebuilt layers. Those 33 differed by a median 3% of the mean reaction energy (0.04 eV), and four by over 10%. On the same structures and one k-point, VASP differed from our DFT code by a mean 0.7% in both 173 reaction energies (0.01 eV) and 100 removal energies (0.03 eV). Lower structures can still have been missed. A rebuilt layer's shift of levels depends on the structure that its search ended in, which all the methods share. In 76 such layers a second search moved it by a mean 22% (0.24 eV) in r²SCAN+rVV10, and by up to 2 eV, with a change of sign. It moved 78 plain overlayers' shifts by a mean 4%, and seven of those by 0.05 to 0.5 eV.", "lowest_structure_in_r²SCAN+rVV10": "Back bonds broken in the cell, besides those of the atoms that were exchanged: 4. Added atoms that lie beneath a neighbour: 4. Atoms other than H, N, O, S and halogens that lie over 1.2 Å from the starting places that they best match: 8 Si (up to 2.1 Å). With so many moved, another matching of the atoms could give far fewer broken and new bonds. New bonds among the surface's own atoms: 4 Si–O. New bonds to the starting surface's terminal groups aren't counted, though those can take part. A structure with no broken back bond, and no added atom beneath a neighbour, is within 0.01 eV for each added atom, which is too near to rank.", "reaction_energies_eV (negative is downhill)": [{"reaction": "NH₂(surface) + HF(g) → F(surface) + NH₃(g)", "mean_from_the_starting_surface": {"r²SCAN+rVV10": -0.82, "RPBE": -0.83, "rev-vdW-DF2": -0.72, "HSE06": -0.81}, "methods_on_its_sign": "they agree", "mean_from_6_to_8_in_the_cell": {"r²SCAN+rVV10": -0.77, "RPBE": -0.63, "rev-vdW-DF2": -0.61, "HSE06": -0.72}}, {"reaction": "NH₂(surface) + 1/2 F₂(g) → F(surface) + 1/2 N₂(g) + H₂(g)", "mean_from_the_starting_surface": {"r²SCAN+rVV10": -2.63, "RPBE": -2.72, "rev-vdW-DF2": -2.59, "HSE06": -2.6}, "methods_on_its_sign": "they agree"}], "taking_off_an_atom": {"about": "The energy to take one atom of the surface into the gas, alone or with ligands from within 5 Å. PET-MAD-S ranked up to 12 unlike atoms that have enough within that reach, mostly with only their own and the nearest others, and DFT relaxed what the easiest of those left behind. That had no further search, so each value is an upper bound on its reaction's energy in this cell. A lone atom was taken from a modified site. Bonds and moves are net changes, since a like atom can drop into the hole. Only these products were tried.", "from_this_surface": [{"leaves_as": "SiF₄(g)", "its_unpaired_electrons_in_r²SCAN+rVV10": 0, "energy_eV": {"r²SCAN+rVV10": 7.99, "RPBE": 5.57, "rev-vdW-DF2": 6.99, "HSE06": 7.21}, "methods_on_the_sign": "they agree", "bonds_cut": {"Si–O": 3, "Si–F": 3}, "net_bonds_gained_by_the_rest": {"Si–O": 3}, "its_ligands": "It had 1 of its 4 ligands, and took 3 from other atoms.", "atoms_tried": 2, "largest_move_of_the_rest_Å": 1.67}]}, "the_modified_layer": {"about": "All in r²SCAN+rVV10, as means over each group. For the surface's own atoms, two numbers are the values before and after the modification. Bonds are judged by distance. A back bond joins two of the starting surface's atoms, other than H and terminal groups, and counts as broken once it's 25% longer or another atom has gone into it. ICOHP (more negative for a stronger covalent bond, and not a bond energy) and the bond order ICOBI come from our DFT code's own, still provisional projection, and compare only between bonds of the same elements. Bader's charges are left out where their basins are in doubt. Löwdin's depend on the projection, and show only trends.", "added_atoms": [{"atoms": "4 F, bonded to 1 Si", "height_over_those_Å": 1.53, "Bader_charge_e": -0.86, "Löwdin_charge_e": -0.47, "F–Si": {"length_Å": 1.567, "ICOHP_eV": -9.2, "ICOBI": 0.69}}, {"atoms": "4 F, bonded to 1 Si, with at least one of those over 0.6 Å above it", "height_over_those_Å": -1.49, "Bader_charge_e": -0.87, "Löwdin_charge_e": -0.47, "F–Si": {"length_Å": 1.581, "ICOHP_eV": -8.95, "ICOBI": 0.66}}], "lowest_and_highest_added_atom_over_the_starting_top_Å": [-4.51, -0.25], "mean_distance_to_the_nearest_like_added_atom_Å": {"F": 4.89}, "the_surface's_atoms": [{"atoms": "8 Si, bonded to 1 F of the added atoms", "rise_Å": 0.61, "Bader_charge_e": [3.34, 3.37], "change_of_Löwdin_charge_e": 0.12, "back_bonds_an_atom": {"before": 3.5, "kept": 3.0, "broken": 0.5}, "kept_back_bonds": {"to": "O", "length_Å": [1.619, 1.608], "ICOHP_eV": [-8.98, -9.13], "ICOBI": [0.754, 0.766]}}], "broken_back_bonds_in_the_cell": 4}, "levels_eV": {"about": "The edges are the highest filled and lowest empty levels on the mesh, from the vacuum over the top face. The whole slab's are often states of its untreated back, so the upper half's take only levels with a third or more of their weight above about the starting slab's middle, and can jump by 1 eV or more as a level crosses that share. They are a thin slab's, which may be surface states, and aren't the bulk's ionisation energy or electron affinity.", "edges": {"r²SCAN+rVV10": {"before": {"whole_slab": [-5.96, -0.47], "upper_half": [-5.96, -0.47]}, "after": {"whole_slab": [-8.87, -2.02], "upper_half": [-9.18, -2.02]}}, "HSE06": {"before": {"whole_slab": [-6.72, -0.58], "upper_half": [-6.72, -0.58]}, "after": {"whole_slab": [-9.73, -1.78], "upper_half": [-10.07, -1.78]}}}, "rise_of_the_vacuum_level_over_the_held_atoms'_potential": {"r²SCAN+rVV10": 2.09, "RPBE": 2.0, "rev-vdW-DF2": 2.05, "HSE06": 2.13}}, "other_structures": {"others_that_r²SCAN+rVV10_relaxed_to_within_0.01_to_0.2_eV_a_cell": 4, "some_with_other_sites_or_bonds (which needn't be the next lowest)": [{"r²SCAN+rVV10_energy_above_this_one_eV_a_cell": 0.01, "added_atoms": "8 F bonded to 1 Si. Broken bonds of the surface's own: 0."}]}, "structure": {"about": "Relaxed in r²SCAN+rVV10, in Cartesian Å, and without its 16 deepest atoms.", "cell": [[12.857, 0.0, 0.0], [-2.052, 12.692, 0.0], [0.0, 0.0, 29.0]], "added": ["F -0.90 11.89 10.88", "F 10.27 2.37 10.88", "F 6.55 5.54 10.88", "F 2.82 8.72 10.88", "F 12.62 1.24 6.63", "F 8.89 4.41 6.63", "F 5.16 7.59 6.63", "F 1.44 10.76 6.63"], "others": ["Si -0.79 11.58 9.35", "Si 10.39 2.06 9.35", "Si 6.66 5.24 9.35", "Si 2.94 8.41 9.35", "O 11.80 1.34 9.08", "O 8.07 4.51 9.08", "O 4.35 7.68 9.08", "O 0.62 10.85 9.08", "O 10.83 10.64 8.94", "O 5.43 4.30 8.94", "O 9.15 1.12 8.94", "O 1.70 7.47 8.94", "O 1.26 0.27 8.51", "O 10.38 3.44 8.51", "O 6.66 6.62 8.51", "O 2.93 9.79 8.51", "O 0.95 2.87 8.23", "O 6.36 9.22 8.23", "O 2.63 12.39 8.23", "O 10.08 6.05 8.23", "Si 0.23 1.45 8.13", "Si 9.36 4.62 8.12", "Si 5.63 7.79 8.12", "Si 1.91 10.97 8.12", "O 6.76 1.31 7.88", "O -0.69 7.66 7.88", "O 3.04 4.48 7.88", "O 8.44 10.83 7.88", "Si 8.23 0.66 7.71", "Si 4.50 3.84 7.71", "Si 9.91 10.18 7.71", "Si 0.78 7.01 7.71", "O 6.00 11.75 7.71", "O 0.60 5.41 7.71", "O 9.73 8.58 7.71", "O 4.33 2.23 7.71", "Si 6.94 10.47 7.40", "Si 5.26 0.95 7.40", "Si 10.66 7.30 7.40", "Si 1.53 4.13 7.40", "O 5.19 4.31 6.33", "O 10.60 10.66 6.33", "O 8.92 1.14 6.33", "O 1.47 7.49 6.33", "O 5.27 0.63 5.83", "O 10.67 6.98 5.83", "O 1.54 3.80 5.83", "O 6.94 10.15 5.83", "O -0.77 12.18 4.86", "O 6.69 5.84 4.86", "O 10.42 2.66 4.86", "O 2.96 9.01 4.86", "Si 9.11 1.73 4.85", "Si 5.38 4.90 4.85", "Si 10.78 11.24 4.85", "Si 1.65 8.07 4.85", "O 9.48 12.10 4.41", "O 7.81 2.58 4.41", "O 0.35 8.92 4.41", "O 4.08 5.75 4.41", "Si 6.91 9.54 4.34", "Si 5.23 0.02 4.34", "Si 10.63 6.36 4.34", "Si 1.50 3.19 4.34", "O 4.06 11.36 4.29", "O 2.38 1.84 4.29", "O 7.79 8.19 4.29", "O 11.51 5.01 4.29", "O 5.40 9.16 3.90", "O 1.67 12.33 3.90", "O 9.13 5.99 3.90", "O 0.00 2.82 3.90", "Si 3.93 9.81 3.84", "Si 2.25 0.29 3.84", "Si 7.66 6.64 3.84", "Si 11.38 3.47 3.84", "O 9.27 0.52 3.77", "O 5.54 3.69 3.77", "O 10.94 10.04 3.77", "O 1.81 6.86 3.77"]}, "run_times": ["r²SCAN+rVV10 relaxation of the starting surface in our DFT code, with other functionals' single points, 2 runs (120 atoms): 847 to 1,599 s each on 16 vCPUs (AMD EPYC 9755, Intel Xeon).", "r²SCAN+rVV10 relaxations of a gas in our DFT code, with other functionals' single points, 6 runs (2 to 5 atoms): 29 to 1,851 s each on 8 vCPUs (AMD EPYC).", "r²SCAN+rVV10 relaxations with the treatment undone, in our DFT code (120 atoms): 674 s on 16 vCPUs (Intel Xeon).", "HSE06 single points in our DFT code, from r²SCAN+rVV10's states, 2 runs (104 to 120 atoms): 45 to 52 s each on one H100.", "basin hopping on the learned potentials PET-MAD-XS and PET-MAD-S (1.6), 3 runs (104 atoms): 1,317 to 2,253 s each on 16 vCPUs (AMD EPYC, Intel Xeon).", "random changes to structures, with no calculation: 8 s on 4 vCPUs (AMD EPYC).", "relaxations with a learned potential, and not DFT, 3 runs (104 atoms): 1 to 6 s each on one shared H100.", "r²SCAN+rVV10 relaxations of a coverage's candidates in our DFT code, with other functionals' single points (104 atoms): 3,073 s on 16 vCPUs (Intel Xeon).", "r²SCAN+rVV10 relaxations of the surfaces that products leave behind, in our DFT code, with other functionals' single points (99 atoms): 612 s on 16 vCPUs (Intel Xeon)."]}